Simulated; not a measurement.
{"formula": "YSc2", "space_group": "C2/m", "property": "magnetic moments under pressure", "method": {"name": "r²SCAN, from cells of slightly less and more volume with the shape and atoms relaxed, at 0 K", "program": "dft", "known_error": "In our tests of r²SCAN on three strongly magnetic metals, the net moment's fall with pressure was within 12% of the measured one in two of them, but three times too small in YFe₂, and in 29 crystals whose d ln m/d ln V was 1 or more, another meta-GGA found no magnetic order in half, and typically differed by a factor of two in the rest."}, "notes": ["The remaining notes are on the crystal's structure and ground state.", "r²SCAN can give a metal moments that are too large, or that the real one lacks, and can choose the wrong order."], "structure": {"cell": {"a": 12.384, "b": 3.439, "c": 8.072, "beta": 104.71}, "sites": [["Y", "4i", 0.1854, 0, 0.143], ["Sc", "4i", 0.1338, 0, 0.5276], ["Sc", "4i", 0.4688, 0, 0.2076]], "relaxed_in": "r²SCAN", "starting_structure": "a calculated one from the Alexandria database"}, "values": {"log_moment_slope_with_log_volume": 0.6, "hydrostatic_bulk_modulus_GPa": 48.6}, "ground_state": {"method": "r²SCAN", "program": "dft", "energy_above_hull_meV_per_atom": 38, "magnetic_order": "antiferromagnetic"}, "notes_on_the_results": {"notes": ["With 2% less and more volume (steps of 0.02 in ln V), and the shape and atoms relaxed, in the same magnetic order, the pressure changes by +1.01 and −0.94 GPa, which is a bulk modulus of 48.6 GPa. Each 1% of volume changes a by 0.36%, b by 0.33% and c by 0.35%, and the angles too.", "The integral of the spin density's size, which is 0.48 μB per atom, changes by −1.21% when squeezed and by +1.18% when stretched, so d ln m/d ln V is 0.60."]}, "run_times": {"this_property": ["r²SCAN relaxation in a fixed cell, 9 runs (12 atoms, 264 k-points, spin-polarised): from 52 s (1 step) to 3.5 min (4 steps) on 16 vCPUs (Intel Xeon), summing to 18 min."]}}